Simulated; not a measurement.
{"formula": "Pd", "space_group": "Fm-3m", "property": "relaxed structure and ground state", "method": {"name": "SCAN", "program": "VASP 6.6.1", "in_general": "The crystal is relaxed with density functional theory in VASP, a plane-wave PAW code, using SCAN, a meta-GGA functional, with spin. DFT starts from a learned potential's guess (PET-MAD or PET-OMat) where that lies near the starting structure, and from the starting structure too where the guess goes far. A few collinear magnetic orders are tried wherever a moment survives, and the relaxation keeps the starting symmetry unless such an order lowers it. All this is at 0 K, for perfectly ordered crystals, without zero-point energy, spin–orbit coupling, a Hubbard U or long-range dispersion forces. VASP gives the energies, forces and stresses, and our own optimiser moves the atoms and the cell, with the stress corrected for the finite cutoff."}, "structure": {"cell": {"a": 3.899}, "sites": [["Pd", "4a", 0, 0, 0]], "relaxed_in": "SCAN", "starting_structure": "a measured one from the Crystallography Open Database", "before_relaxation": {"space_group": "Fm-3m", "cell": {"a": 3.893}, "sites": [["Pd", "4a", 0, 0, 0]]}}, "values": {"volume_Å3_per_atom": 14.82, "density_g_per_cm3": 11.93, "formation_energy_eV_per_atom": 0.0, "band_gap_eV": 0.0, "magnetic_order": "ferromagnetic", "net_spin_moment_μB_per_formula_unit": 0.46, "largest_atomic_spin_moment_μB": 0.49}, "measured": ["Measured at an unlisted temperature: a = 3.890 Å (Wyckoff, Crystal Structures, volume 1, 1963; COD 9008478). The relaxed volume is 0.7% larger.", "The calculation began from the structure of COD 9009820 (Ellner, Journal of the Less Common Metals, 1981, doi:10.1016/0022-5088(81)90140-5)."], "notes_on_the_results": {"notes": ["Relaxed Pd: space group Fm-3m, 1 atom in the primitive cell, 14.82 Å³ per atom, 11.93 g/cm³", "Neighbours: Pd has 12 Pd at 2.76 Å [cuboctahedron].", "Formation energy: 0.000 eV per atom, from fcc Pd (space group Fm-3m, ferromagnetic in SCAN, unlike the real metal).", "Magnetism: ferromagnetic, with a net moment of 0.46 μB per formula unit (μ₀M = 0.366 T). The moments within atomic spheres, whose radii are about 0.4 of each atom's shortest bond and so grow with it, are Pd 0.49 μB.", "This is the lowest state found from seven collinear starts. On the structure relaxed from parallel spins, rougher runs with fewer k-points give the states these energies in meV per Pd: parallel, 0; no moments, +25. With each relaxed and with the full k-points, the best other state lies 18.0 meV per Pd higher.", "Band gap (SCAN): none, so it is a metal. The density of states at the Fermi level, averaged over about 0.1 eV, is 1.28 per eV per atom. Its spin polarisation is 82%, in favour of the minority spin."]}, "run_times": {"this_calculation": ["VASP, SCAN single point, 10 runs (light settings): from 25 s (1 atom, 7×7×7 k-mesh, spin-polarised) to 6.5 min (4 atoms, 1,024 k-points, spin-polarised) on 4 vCPUs (AMD EPYC), summing to 24 min.", "The learned potential PET-OMat, finite-difference Hessian to precondition DFT's relaxation, 3 runs (1 atom): 8 to 13 s each on 4 vCPUs (AMD EPYC), summing to 30 s.", "VASP, SCAN relaxation, 3 runs (1 atom, 3 steps): from 96 s (19×19×19 k-mesh) to 3.8 min (19×19×19 k-mesh, spin-polarised) on 4 vCPUs (AMD EPYC), summing to 8.1 min.", "VASP, SCAN single point with band energies (1 atom, 19×19×19 k-mesh, bands at 232 k-points, spin-polarised): 2.4 min on 4 vCPUs (AMD EPYC).", "Together these used 2.4 vCPU-hours."]}}